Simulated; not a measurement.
{"formula": "FeUO4", "space_group": "Pca2_1", "property": "band gap", "method": {"name": "HSE06, without phonons or spin–orbit coupling, but for the values that name the coupling", "program": "dft", "known_error": "In our tests on 44 magnetic insulators of 3d metals, HSE06 missed the measured gap, mostly an edge of absorption, by 0.7 eV on average, and was usually too wide."}, "notes": ["Whether the gap is direct is judged in the zone of the magnetic cell, which is twice as large as the crystal's primitive cell and folds its bands.", "That is with the moments along c, and is only an estimate, since a magnet's band edges may be other states in the two methods.", "The remaining notes are on the crystal's structure and ground state.", "A real form can lie above another if it is made at high pressure or temperature. DFT can also misrank two forms, as r²SCAN puts rutile above anatase, and hcp Co above bcc.", "r²SCAN+U can choose the wrong magnetic order, or give one to a crystal that really has none.", "With a U, an order of the d orbitals can distort a crystal far more than it really does."], "caution": "The crystal's structure or ground state is in some doubt; see the notes after the results.", "values": {"band_gap_eV": 1.54, "gap_type": "direct", "least_direct_gap_eV": 1.54, "band_gap_with_spin_orbit_eV": 1.32, "sizes_of_the_largest_moments_within_atomic_spheres_μB": {"Fe": 3.42}}, "structure": {"cell": {"a": 11.923, "b": 4.888, "c": 5.258}, "sites": [["Fe", "4a", 0.1922, 0.2486, 0], ["U", "4a", 0.0759, 0.75, 0.4927], ["O", "4a", 0.0509, 0.4681, 0.8379], ["O", "4a", 0.0578, 0.0291, 0.1477], ["O", "4a", 0.1843, 0.9921, 0.6598], ["O", "4a", 0.1902, 0.4926, 0.3416]], "relaxed_in": "r²SCAN+U (U = 2.5 eV on Fe and 1 eV on uranium)", "starting_structure": "a measured one from the Crystallography Open Database"}, "ground_state": {"method": "r²SCAN+U", "program": "dft", "energy_above_hull_meV_per_atom": 114, "band_gap_eV": 0.86, "band_gap_with_spin_orbit_eV": 0.63, "magnetic_order": "antiferromagnetic"}, "notes_on_the_results": {"notes": ["The gap with spin–orbit coupling is HSE06's, less the 0.22 eV that the coupling takes from the gap in r²SCAN+U on this structure.", "The remaining notes are on the crystal's structure and ground state.", "The crystal's relaxation began in space group Pbcn with 24 atoms in the primitive cell, and didn't keep that symmetry.", "Another structure of this formula, a measured one (COD 1008066) in space group Pbcn, lies 111 meV per atom below the crystal.", "The ground state's band edges weren't searched for again with spin–orbit coupling, so its gap with that may be too wide."]}, "run_times": {"this_property": ["HSE06 single point with band energies (48 atoms, 16 k-points, bands at 5 k-points, spin-polarised): 22 min on 32 vCPUs (AMD EPYC)."]}}